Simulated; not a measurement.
{"series": "Core levels after adsorption of aromatic rings on amorphous Al₂O₃ with 7.2 OH per nm²", "what_changes": "the ring", "about": "These values are gathered from the members' own records, and the series may have further members that aren't given here. A pair of members is compared in the methods that have both. The methods disagree on it if two put it in opposite orders, each by more than any stated margin, and it's otherwise too close to tell if one is within that margin. Signs are counted likewise. A percentage is null where the mean size is within the margin. Agreement between methods doesn't show that they're right.", "quantities": [{"quantity": "N 1s binding energy from the clean face's vacuum level, in eV", "methods_and_checks": ["Plane-wave PAW DFT in VASP 6.6.1, as the difference of total energies with and without a core hole, corrected on a surface for the hole's periodic images. Each functional takes the same structure, which r²SCAN+rVV10 in our DFT code relaxed, mostly from a learned potential's proposal. Each element's binding energies are tied to one measured line, so the functionals' agreement on their size shows little, and it's their changes between members that test them. The runs have a frozen core, and on our test molecules r²SCAN's 2p shifts of Al, Si, P and S were on average 6 to 7% larger than all-electron PySCF's, by up to 0.6 eV, and some metals' were off by as large a share or more. A small shift whose initial- and final-state parts nearly cancel can be off by a larger one. A member with unlike atoms of an element gives the sort that its note names. Unless the quantity names an element, that atom can be of another element from one member to the next, as the one that binds comes first. Outside metals each face has its own zero, its vacuum level, so a change of binding energy between faces includes that of their potentials, and spectra wouldn't show it as it stands. Members can differ in their site and coverage, and their own records have the known errors."], "members": [{"member": "pyridine", "note": "1s of N in pyridine, bonded to 2 C, and to Al of the surface", "r²SCAN": 405.54, "HSE06": 405.61, "PBEsol": 405.57}, {"member": "pyrrole", "note": "1s of N in pyrrole (which has no bond to the surface), bonded to H and 2 C", "r²SCAN": 404.81, "HSE06": 404.84, "PBEsol": 404.8}, {"member": "imidazole", "note": "1s of N in imidazole, bonded to 2 C, and to Al of the surface", "r²SCAN": 405.48, "HSE06": 405.55, "PBEsol": 405.52}, {"member": "triazole", "note": "1s of N in triazole, bonded to C and N, and to Al of the surface", "r²SCAN": 406.07, "HSE06": 406.14, "PBEsol": 406.11}, {"member": "benzotriazole", "note": "1s of N in benzotriazole, bonded to N and C, and to Al of the surface; its sort is unchecked against measurements", "r²SCAN": 405.46, "HSE06": 405.59, "PBEsol": 405.49}], "agreement": {"margin": 0.1, "all methods": {"on_each_member's_sign": {"agree": 5, "disagree": 0}, "on_each_pair's_order": {"agree": 7, "disagree": 0, "too_close_to_tell": 3}}, "HSE06 against r²SCAN": {"on_each_member's_sign": {"agree": 5, "disagree": 0}, "on_each_pair's_order": {"agree": 7, "disagree": 0, "too_close_to_tell": 3}, "mean_difference": 0.074, "mean_absolute_difference_as_percent_of_the_mean_size": 0.0, "mean_absolute_difference_in_changes_between_members_as_percent_of_their_mean_size": 7.7}, "PBEsol against r²SCAN": {"on_each_member's_sign": {"agree": 5, "disagree": 0}, "on_each_pair's_order": {"agree": 7, "disagree": 0, "too_close_to_tell": 3}, "mean_difference": 0.026, "mean_absolute_difference_as_percent_of_the_mean_size": 0.0, "mean_absolute_difference_in_changes_between_members_as_percent_of_their_mean_size": 4.2}}}, {"quantity": "shift of the named atom's line from the free molecule's, in eV", "methods_and_checks": ["Plane-wave PAW DFT in VASP 6.6.1, as the difference of total energies with and without a core hole, corrected on a surface for the hole's periodic images. Each functional takes the same structure, which r²SCAN+rVV10 in our DFT code relaxed, mostly from a learned potential's proposal. Each element's binding energies are tied to one measured line, so the functionals' agreement on their size shows little, and it's their changes between members that test them. The runs have a frozen core, and on our test molecules r²SCAN's 2p shifts of Al, Si, P and S were on average 6 to 7% larger than all-electron PySCF's, by up to 0.6 eV, and some metals' were off by as large a share or more. A small shift whose initial- and final-state parts nearly cancel can be off by a larger one. A member with unlike atoms of an element gives the sort that its note names. Unless the quantity names an element, that atom can be of another element from one member to the next, as the one that binds comes first. Outside metals each face has its own zero, its vacuum level, so a change of binding energy between faces includes that of their potentials, and spectra wouldn't show it as it stands. Members can differ in their site and coverage, and their own records have the known errors."], "members": [{"member": "pyridine", "note": "1s of N in pyridine, bonded to 2 C, and to Al of the surface; counted from free pyridine's N bonded to 2 C", "r²SCAN": 0.96, "HSE06": 0.99, "PBEsol": 0.89}, {"member": "pyrrole", "note": "1s of N in pyrrole (which has no bond to the surface), bonded to H and 2 C; counted from free pyrrole's N bonded to H and 2 C", "r²SCAN": -1.37, "HSE06": -1.34, "PBEsol": -1.44}, {"member": "thiophene", "note": "2p3/2 of S in thiophene (which has no bond to the surface), bonded to 2 C; counted from free thiophene's S bonded to 2 C; its sort is unchecked against measurements", "r²SCAN": -0.7, "HSE06": -0.7, "PBEsol": -0.77}, {"member": "imidazole", "note": "1s of N in imidazole, bonded to 2 C, and to Al of the surface; counted from free imidazole's N bonded to 2 C", "r²SCAN": 1.15, "HSE06": 1.16, "PBEsol": 1.07}, {"member": "triazole", "note": "1s of N in triazole, bonded to C and N, and to Al of the surface; counted from free triazole's N bonded to C and N", "r²SCAN": 0.27, "HSE06": 0.27, "PBEsol": 0.2}, {"member": "benzotriazole", "note": "1s of N in benzotriazole, bonded to N and C, and to Al of the surface; counted from free benzotriazole's N bonded to N and C; its sort is unchecked against measurements", "r²SCAN": 0.28, "HSE06": 0.28, "PBEsol": 0.23}], "agreement": {"margin": 0.1, "all methods": {"on_each_member's_sign": {"agree": 6, "disagree": 0}, "on_each_pair's_order": {"agree": 14, "disagree": 0, "too_close_to_tell": 1}}, "HSE06 against r²SCAN": {"on_each_member's_sign": {"agree": 6, "disagree": 0}, "on_each_pair's_order": {"agree": 14, "disagree": 0, "too_close_to_tell": 1}, "mean_difference": 0.0117, "mean_absolute_difference_as_percent_of_the_mean_size": 1.5, "mean_absolute_difference_in_changes_between_members_as_percent_of_their_mean_size": 1.4}, "PBEsol against r²SCAN": {"on_each_member's_sign": {"agree": 6, "disagree": 0}, "on_each_pair's_order": {"agree": 14, "disagree": 0, "too_close_to_tell": 1}, "mean_difference": -0.0683, "mean_absolute_difference_as_percent_of_the_mean_size": 8.7, "mean_absolute_difference_in_changes_between_members_as_percent_of_their_mean_size": 0.9}}}, {"quantity": "C 1s binding energy from the clean face's vacuum level, in eV", "methods_and_checks": ["Plane-wave PAW DFT in VASP 6.6.1, as the difference of total energies with and without a core hole, corrected on a surface for the hole's periodic images. Each functional takes the same structure, which r²SCAN+rVV10 in our DFT code relaxed, mostly from a learned potential's proposal. Each element's binding energies are tied to one measured line, so the functionals' agreement on their size shows little, and it's their changes between members that test them. The runs have a frozen core, and on our test molecules r²SCAN's 2p shifts of Al, Si, P and S were on average 6 to 7% larger than all-electron PySCF's, by up to 0.6 eV, and some metals' were off by as large a share or more. A small shift whose initial- and final-state parts nearly cancel can be off by a larger one. A member with unlike atoms of an element gives the sort that its note names. Unless the quantity names an element, that atom can be of another element from one member to the next, as the one that binds comes first. Outside metals each face has its own zero, its vacuum level, so a change of binding energy between faces includes that of their potentials, and spectra wouldn't show it as it stands. Members can differ in their site and coverage, and their own records have the known errors."], "members": [{"member": "pyridine", "note": "1s of C in pyridine, bonded to H, N and C; its own record has a doubt. Its energy was slow to settle, probably as electrons drifted into a level that the hole pulls down, so every functional's value may include some or all of that transfer. Its values, but for PBEsol's, are from a second start, which stops sooner, with less transfer of electrons, and where a transfer is real the first may be the better.", "HSE06": 291.69, "PBEsol": 291.51}, {"member": "pyrrole", "note": "1s of C in pyrrole (which has no bond to the surface), bonded to H, N and C", "r²SCAN": 289.74, "HSE06": 289.79, "PBEsol": 289.76}, {"member": "thiophene", "note": "1s of C in thiophene (which has no bond to the surface), bonded to H, C and S; its sort is unchecked against measurements", "r²SCAN": 289.88, "HSE06": 289.95, "PBEsol": 289.91}, {"member": "imidazole", "note": "1s of C in imidazole, bonded to H and 2 N", "r²SCAN": 292.49, "HSE06": 292.63, "PBEsol": 292.41}, {"member": "triazole", "note": "1s of C in triazole, bonded to H and 2 N; its own record has a doubt. Its energy was slow to settle, probably as electrons drifted into a level that the hole pulls down, so every functional's value may include some or all of that transfer.", "HSE06": 292.26, "PBEsol": 292.01}, {"member": "benzotriazole", "note": "1s of C in benzotriazole, bonded to N and 2 C; its sort is unchecked against measurements", "r²SCAN": 291.33, "HSE06": 291.43, "PBEsol": 291.36}]}, {"quantity": "shift from the substrate's own line, of a surface atom that the species has changed, in eV", "methods_and_checks": ["Plane-wave PAW DFT in VASP 6.6.1, as the difference of total energies with and without a core hole, corrected on a surface for the hole's periodic images. Each functional takes the same structure, which r²SCAN+rVV10 in our DFT code relaxed, mostly from a learned potential's proposal. Each element's binding energies are tied to one measured line, so the functionals' agreement on their size shows little, and it's their changes between members that test them. The runs have a frozen core, and on our test molecules r²SCAN's 2p shifts of Al, Si, P and S were on average 6 to 7% larger than all-electron PySCF's, by up to 0.6 eV, and some metals' were off by as large a share or more. A small shift whose initial- and final-state parts nearly cancel can be off by a larger one. A member with unlike atoms of an element gives the sort that its note names. Unless the quantity names an element, that atom can be of another element from one member to the next, as the one that binds comes first. Outside metals each face has its own zero, its vacuum level, so a change of binding energy between faces includes that of their potentials, and spectra wouldn't show it as it stands. Members can differ in their site and coverage, and their own records have the known errors."], "members": [{"member": "pyridine", "note": "2p3/2 of surface Al bonded to 5 O, and to N of the species", "r²SCAN": 0.48, "HSE06": 0.49, "PBEsol": 0.45}, {"member": "pyrrole", "note": "1s of surface O bonded to H and 2 Al", "r²SCAN": 1.68, "HSE06": 1.71, "PBEsol": 1.6}, {"member": "thiophene", "note": "1s of surface O bonded to H and 2 Al; its sort is unchecked against measurements", "r²SCAN": 1.64, "HSE06": 1.66, "PBEsol": 1.56}, {"member": "imidazole", "note": "2p3/2 of surface Al bonded to 5 O, and to N of the species", "r²SCAN": 0.46, "HSE06": 0.47, "PBEsol": 0.44}, {"member": "triazole", "note": "2p3/2 of surface Al bonded to 5 O, and to N of the species", "r²SCAN": 0.5, "HSE06": 0.51, "PBEsol": 0.48}, {"member": "benzotriazole", "note": "2p3/2 of surface Al bonded to 5 O, and to N of the species; its sort is unchecked against measurements", "r²SCAN": 0.53, "HSE06": 0.55, "PBEsol": 0.5}], "agreement": {"margin": 0.1, "all methods": {"on_each_member's_sign": {"agree": 6, "disagree": 0}, "on_each_pair's_order": {"agree": 8, "disagree": 0, "too_close_to_tell": 7}}, "HSE06 against r²SCAN": {"on_each_member's_sign": {"agree": 6, "disagree": 0}, "on_each_pair's_order": {"agree": 8, "disagree": 0, "too_close_to_tell": 7}, "mean_difference": 0.0167, "mean_absolute_difference_as_percent_of_the_mean_size": 1.9, "mean_absolute_difference_in_changes_between_members_as_percent_of_their_mean_size": 1.5}, "PBEsol against r²SCAN": {"on_each_member's_sign": {"agree": 6, "disagree": 0}, "on_each_pair's_order": {"agree": 8, "disagree": 0, "too_close_to_tell": 7}, "mean_difference": -0.0433, "mean_absolute_difference_as_percent_of_the_mean_size": 4.9, "mean_absolute_difference_in_changes_between_members_as_percent_of_their_mean_size": 5.0}}}]}